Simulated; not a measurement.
{"material": "amorphous SiO₂/largely crystalline HfO₂ with an oxide layer of 75% In and 25% Lu", "family": "dipole layers between amorphous silica and largely crystalline hafnia", "design": {"dopant": "In", "codopant": "Lu", "share": 25}, "added_cations_1e14_per_cm2": {"In": 5.44, "Lu": 1.81}, "method": "Learned potentials made this structure. NEP89 quenched the two films, and PET-MAD relaxed them, and then, with every mass set to 25 u, melted the middle of the stack at 5000 K, held it at 3200 K for 4.5 ps, cooled it to 1400 K in 9 ps and then to 100 K, and relaxed it. r²SCAN at 500 eV (PAW, Γ point, dipole correction) then relaxed it for up to 12 steps, towards 0.12 eV/Å. Atoms tagged 0 stayed where the potentials put them, and those tagged 2 moved as one body. The undoped stacks' and crystalline oxides' values were calculated beforehand in the DFT code, with the same PAW files. A threshold shift is the vacuum step of a blank, which is the same stack with a layer of HfO₂, less this stack's.", "check_against_measurements": "This method missed its check: for six elements, differences between mean shifts were 0.32 V off, where 0.25 was allowed and predicting no change gives 0.44. That supports a large change's direction, and not its size. The other quantities are unchecked. No measured shift was compared for In. No measured shift was compared for Lu.", "limits": "There is no silicon channel, gate metal or fixed charge, and the layer was put at the interface by hand. The potentials have no explicit long-range electrostatics. PET-MAD's energies favour large dipoles more than r²SCAN's do, so it probably exaggerates differences between layers. The slab's free faces can set its gap. The melt's height is fixed by an assumed volume for each oxide, which the added thickness mostly repeats.", "note": "This is one small glass. Its step scatters from glass to glass by 0.6 to 1.2 V, depending on the layer, so only the mean of many is a prediction. A state's shares are as the DFT code divides it among the atoms, and another division would give other shares.", "zero_of_the_shifts": "The blank only adds HfO₂ to HfO₂, which should shift nothing, yet its vacuum step lies 0.26 ± 0.05 V from that of the stack with no layer, for an unknown cause. So the zero of these shifts is unsure by about that much, and those from the blank were mostly more negative than the measured ones. This layer's mean shift is negative from the blank and positive from the stack with no layer, so the calculation doesn't show which way it moves a threshold.", "threshold_shift_of_all_cells_V": {"mean": -0.205, "standard_error": 0.072, "cells": 127, "mean_from_the_stack_with_no_layer": 0.057}, "r2SCAN": {"vacuum_step_hafnia_less_silica_eV": -0.166, "slab_gap_eV": 3.172, "highest_filled_state_shares": {"Si": 0.0, "O": 0.94, "Hf": 0.06, "In": 0.0, "Lu": 0.0}, "lowest_empty_state_shares": {"Si": 0.02, "O": 0.55, "Hf": 0.08, "In": 0.33, "Lu": 0.02}, "threshold_shift_V": -0.231, "largest_force_left_eV_per_angstrom": 0.055, "dopants": {"In": {"effective_coordination_number": 5.16, "oxygen_bond_angstrom": 2.167, "share_of_its_oxygens_on_Si": 0.35, "share_of_its_oxygens_on_Hf": 0.77}, "Lu": {"effective_coordination_number": 5.31, "oxygen_bond_angstrom": 2.204, "share_of_its_oxygens_on_Si": 0.25, "share_of_its_oxygens_on_Hf": 1.0}}, "Si_O_Si_bridges": 40, "oxygens_on_one_Si": 16, "O_O_bonds": 0}, "structure_from_the_learned_potentials": {"cell_angstrom": [10.5, 10.5, 30.0], "elements": "Si O O Si Si Si Si O O Si Si O Si O O O O O O Si O O Si O O O O Si O Si O Si O O O O O O Si O O O Si O Si O Si Si O Si O Si Si O O Si O O O O O O O Si O Si O O O O O O O O O O Hf O O O O O O Hf Hf O Hf Hf Hf Hf O Hf O O Hf Hf Hf O O O O O O Hf Hf O O O O O O O Hf O O Hf O O O O O Hf O Hf O O O O O O O Hf O Hf O Hf Hf O O O Hf O Hf Hf O O In In In O O Lu O O Lu O O In O In O In O O", "tags": "11100111110010101000110110011010100010101011100001110010100110110111010111121121121111111211121121112122112111212211122121112212122112112111221111111111111111111111", "positions_angstrom": [[8.337, 3.074, 11.934], [6.07, 8.305, 11.684], [9.16, 6.965, 17.249], [3.596, 3.694, 6.629], [5.059, 10.08, 8.449], [5.688, 4.266, 12.137], [9.754, 9.774, 14.212], [6.752, 3.035, 12.329], [0.101, 4.957, 11.31], [1.489, 4.44, 10.601], [6.963, 6.134, 8.216], [6.933, 4.547, 8.507], [10.099, 0.419, 11.395], [4.485, 0.013, 5.239], [7.026, 3.45, 15.323], [4.47, 0.942, 7.753], [5.305, 1.182, 15.401], [0.477, 1.61, 7.896], [4.698, 9.013, 7.301], [1.615, 8.083, 7.088], [2.829, 6.218, 12.994], [10.149, 6.285, 9.311], [4.222, 6.594, 6.582], [9.184, 5.293, 15.397], [8.249, 3.825, 10.505], [10.227, 4.294, 7.238], [6.672, 10.283, 8.616], [4.655, 9.143, 11.395], [2.42, 5.782, 10.442], [5.058, 1.201, 6.236], [4.79, 4.065, 13.486], [3.952, 9.093, 5.838], [9.974, 0.003, 9.798], [4.401, 7.62, 5.301], [2.312, 8.982, 5.879], [0.42, 6.954, 7.016], [0.458, 0.05, 14.986], [8.428, 6.353, 7.514], [4.42, 3.094, 9.636], [5.656, 6.439, 7.324], [3.391, 8.113, 11.476], [4.059, 3.789, 8.177], [4.409, 10.452, 15.949], [3.414, 1.981, 10.132], [7.265, 3.264, 9.342], [4.502, 2.638, 5.785], [7.608, 0.792, 7.717], [0.862, 3.185, 7.713], [8.03, 2.126, 8.588], [6.976, 7.002, 11.22], [9.614, 9.843, 12.609], [10.072, 6.458, 10.915], [9.959, 5.845, 7.755], [2.048, 3.235, 6.613], [9.043, 1.651, 11.733], [10.395, 0.1, 8.15], [6.789, 6.919, 9.619], [1.39, 3.783, 9.14], [3.802, 5.15, 5.981], [4.519, 9.651, 9.869], [8.617, 6.97, 11.457], [8.996, 0.065, 7.288], [0.831, 4.846, 14.391], [2.338, 6.931, 11.586], [0.916, 9.347, 7.889], [9.829, 4.166, 14.43], [5.912, 2.461, 9.652], [4.372, 10.347, 12.414], [6.688, 1.162, 6.401], [0.764, 7.423, 11.539], [2.917, 7.122, 7.497], [6.392, 5.741, 12.094], [3.494, 7.713, 21.232], [6.533, 3.742, 20.397], [9.057, 7.616, 20.939], [6.707, 0.332, 24.761], [5.435, 8.112, 17.35], [8.575, 4.226, 17.986], [8.637, 6.108, 23.121], [4.293, 6.559, 16.749], [10.271, 5.758, 19.702], [9.901, 4.068, 22.38], [9.756, 8.274, 14.936], [7.171, 2.961, 18.783], [9.98, 7.637, 19.017], [3.516, 4.657, 15.446], [2.647, 8.98, 19.682], [5.044, 3.152, 15.551], [0.174, 2.442, 21.488], [5.235, 5.908, 23.631], [0.836, 8.436, 20.294], [5.591, 2.397, 21.665], [2.096, 3.531, 11.802], [3.548, 9.5, 23.589], [6.979, 10.104, 19.9], [10.308, 6.009, 21.822], [7.574, 7.686, 22.415], [3.561, 10.463, 20.593], [6.894, 7.457, 15.958], [5.997, 1.34, 19.542], [6.619, 4.91, 24.605], [10.018, 2.685, 15.089], [0.339, 7.609, 22.885], [5.467, 9.951, 23.571], [5.167, 6.688, 20.161], [8.936, 10.14, 20.114], [7.381, 2.775, 22.672], [3.861, 2.543, 20.53], [2.73, 2.297, 14.087], [6.149, 6.187, 21.854], [1.959, 2.572, 22.506], [4.177, 8.04, 18.896], [2.711, 0.643, 22.334], [6.033, 7.979, 23.741], [1.863, 7.56, 15.282], [8.343, 8.738, 16.434], [1.312, 3.617, 20.127], [6.353, 0.364, 21.954], [4.593, 4.195, 22.608], [3.744, 5.24, 19.721], [3.481, 6.64, 24.133], [2.919, 4.172, 21.386], [6.306, 6.531, 18.523], [10.268, 0.711, 18.797], [8.516, 9.366, 23.032], [9.86, 0.9, 22.476], [0.884, 0.702, 20.518], [8.872, 2.496, 24.71], [1.201, 4.922, 17.239], [1.808, 5.734, 22.099], [4.428, 1.386, 23.157], [0.007, 3.962, 18.615], [7.138, 9.154, 18.062], [8.149, 1.024, 23.592], [6.394, 8.442, 20.777], [10.163, 9.441, 21.798], [8.274, 4.151, 23.806], [9.447, 2.478, 19.776], [9.892, 9.487, 17.67], [8.218, 1.337, 17.785], [2.431, 7.767, 22.889], [1.426, 9.698, 22.637], [2.643, 4.248, 13.606], [0.409, 6.386, 16.084], [4.739, 8.925, 15.44], [8.362, 10.338, 15.019], [2.964, 1.321, 12.012], [1.402, 9.282, 16.488], [3.803, 1.328, 18.807], [2.832, 0.161, 15.745], [1.891, 10.35, 18.299], [7.384, 5.452, 16.734], [4.709, 4.228, 10.84], [5.781, 3.805, 17.455], [3.798, 7.061, 14.796], [1.146, 7.542, 17.782], [1.088, 0.734, 11.772], [8.219, 1.813, 15.787], [0.509, 2.17, 17.585], [1.535, 1.864, 15.759], [4.702, 10.253, 17.556], [3.424, 4.82, 17.665], [9.03, 3.984, 13.065], [3.414, 2.651, 17.16]]}, "structure_after_r2SCAN": {"cell_angstrom": [10.5, 10.5, 30.0], "elements": "Si O O Si Si Si Si O O Si Si O Si O O O O O O Si O O Si O O O O Si O Si O Si O O O O O O Si O O O Si O Si O Si Si O Si O Si Si O O Si O O O O O O O Si O Si O O O O O O O O O O Hf O O O O O O Hf Hf O Hf Hf Hf Hf O Hf O O Hf Hf Hf O O O O O O Hf Hf O O O O O O O Hf O O Hf O O O O O Hf O Hf O O O O O O O Hf O Hf O Hf Hf O O O Hf O Hf Hf O O In In In O O Lu O O Lu O O In O In O In O O", "tags": "11100111110010101000110110011010100010101011100001110010100110110111010111121121121111111211121121112122112111212211122121112212122112112111221111111111111111111111", "positions_angstrom": [[8.187, 3.005, 11.918], [6.032, 8.293, 11.681], [8.811, 6.922, 17.144], [3.596, 3.694, 6.629], [5.059, 10.08, 8.449], [5.558, 4.259, 12.125], [9.514, 9.723, 14.145], [6.6, 3.004, 12.304], [0.078, 4.982, 11.333], [1.448, 4.461, 10.584], [6.963, 6.134, 8.216], [6.933, 4.547, 8.507], [9.997, 0.398, 11.391], [4.485, 0.013, 5.239], [6.714, 3.388, 15.229], [4.47, 0.942, 7.753], [5.063, 1.086, 15.39], [0.477, 1.61, 7.896], [4.698, 9.013, 7.301], [1.615, 8.083, 7.088], [2.617, 6.185, 12.956], [10.12, 6.264, 9.314], [4.222, 6.594, 6.582], [8.912, 5.228, 15.347], [8.181, 3.795, 10.515], [10.227, 4.294, 7.238], [6.672, 10.283, 8.616], [4.62, 9.132, 11.392], [2.37, 5.803, 10.401], [5.058, 1.201, 6.236], [4.597, 4.088, 13.43], [3.952, 9.093, 5.838], [9.966, -0.001, 9.786], [4.401, 7.62, 5.301], [2.312, 8.982, 5.879], [0.42, 6.954, 7.016], [0.171, 0.025, 14.954], [8.428, 6.353, 7.514], [4.384, 3.059, 9.621], [5.656, 6.439, 7.324], [3.367, 8.084, 11.505], [4.059, 3.789, 8.177], [4.124, 10.382, 15.919], [3.388, 1.931, 10.11], [7.228, 3.25, 9.325], [4.502, 2.638, 5.785], [7.608, 0.792, 7.717], [0.862, 3.185, 7.713], [8.03, 2.126, 8.588], [6.919, 6.979, 11.222], [9.489, 9.771, 12.535], [10.016, 6.465, 10.91], [9.959, 5.845, 7.755], [2.048, 3.235, 6.613], [8.874, 1.574, 11.713], [10.395, 0.1, 8.15], [6.767, 6.912, 9.617], [1.39, 3.783, 9.14], [3.802, 5.15, 5.981], [4.502, 9.611, 9.853], [8.558, 6.939, 11.467], [8.996, 0.065, 7.288], [0.607, 4.783, 14.387], [2.259, 6.947, 11.544], [0.916, 9.347, 7.889], [9.61, 4.106, 14.421], [5.882, 2.438, 9.624], [4.302, 10.347, 12.383], [6.688, 1.162, 6.401], [0.702, 7.474, 11.469], [2.917, 7.122, 7.497], [6.306, 5.719, 12.076], [3.028, 7.585, 21.14], [6.057, 3.692, 20.293], [8.581, 7.54, 20.852], [6.223, 0.251, 24.668], [5.126, 8.031, 17.316], [8.179, 4.18, 17.911], [8.153, 6.028, 23.028], [4.002, 6.471, 16.698], [9.839, 5.72, 19.606], [9.417, 3.987, 22.286], [9.497, 8.224, 14.869], [6.779, 2.903, 18.715], [9.519, 7.602, 18.954], [3.248, 4.604, 15.388], [2.222, 8.8, 19.588], [4.727, 3.056, 15.442], [-0.316, 2.366, 21.404], [4.75, 5.828, 23.537], [0.369, 8.399, 20.213], [5.112, 2.33, 21.568], [2.038, 3.498, 11.746], [3.063, 9.419, 23.496], [6.529, 10.024, 19.816], [9.825, 5.924, 21.732], [7.089, 7.606, 22.322], [3.077, 10.308, 20.522], [6.561, 7.39, 15.859], [5.595, 1.284, 19.462], [6.135, 4.829, 24.512], [9.758, 2.629, 15.082], [-0.145, 7.528, 22.792], [4.983, 9.87, 23.477], [4.763, 6.558, 20.06], [8.483, 10.063, 20.018], [6.897, 2.694, 22.578], [3.362, 2.417, 20.452], [2.634, 2.281, 14.094], [5.689, 6.097, 21.774], [1.475, 2.491, 22.412], [3.812, 7.942, 18.813], [2.227, 0.562, 22.24], [5.548, 7.898, 23.648], [1.598, 7.493, 15.278], [8.009, 8.68, 16.312], [0.834, 3.567, 20.07], [5.868, 0.283, 21.86], [4.109, 4.114, 22.514], [3.327, 5.129, 19.645], [2.996, 6.559, 24.04], [2.427, 4.084, 21.318], [5.97, 6.448, 18.461], [9.831, 0.67, 18.702], [8.031, 9.285, 22.939], [9.376, 0.819, 22.383], [0.432, 0.683, 20.414], [8.388, 2.415, 24.617], [0.866, 4.875, 17.205], [1.324, 5.654, 22.005], [3.943, 1.305, 23.064], [-0.392, 3.919, 18.529], [6.832, 9.061, 17.981], [7.665, 0.943, 23.498], [5.931, 8.357, 20.67], [9.683, 9.36, 21.726], [7.789, 4.07, 23.713], [8.973, 2.434, 19.682], [9.526, 9.45, 17.57], [7.845, 1.28, 17.674], [1.946, 7.686, 22.795], [0.942, 9.618, 22.544], [2.405, 4.228, 13.58], [0.108, 6.363, 16.062], [4.461, 8.868, 15.4], [8.084, 10.277, 14.881], [2.868, 1.306, 11.983], [1.084, 9.237, 16.431], [3.32, 1.194, 18.737], [2.552, 0.086, 15.676], [1.558, 10.285, 18.237], [7.035, 5.371, 16.61], [4.639, 4.216, 10.792], [5.407, 3.754, 17.343], [3.541, 7.022, 14.762], [0.777, 7.515, 17.765], [0.95, 0.786, 11.851], [7.904, 1.748, 15.68], [0.167, 2.117, 17.551], [1.292, 1.823, 15.736], [4.376, 10.17, 17.53], [3.116, 4.715, 17.581], [8.903, 3.924, 13.014], [3.05, 2.548, 17.064]]}, "run_times": ["melt and quench of 2 cells with the learned potential PET-MAD, 64 runs (164 atoms): 2,206 to 5,253 s each on 4 vCPUs (AMD EPYC, Intel Xeon).", "r²SCAN relaxation, 128 runs (164 atoms): 121 to 874 s each on 16 vCPUs (AMD EPYC, Intel Xeon).", "HSE06 single point, 4 runs (164 atoms): 380 to 559 s each on 16 vCPUs (AMD EPYC)."]}